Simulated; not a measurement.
{"formula": "KMnF3", "space_group": "I4/mcm", "property": "magnetic ground state among collinear orders", "method": {"name": "r²SCAN+U (U = 1.7 eV on Mn)", "program": "dft", "known_error": "On oxides and halides with a U in our tests, it told rightly whether a magnet has a net moment or is an antiferromagnet in 158 of 184, missed measured ordered moments by 0.3 μB on average, and gave an order to 10 of 11 that really have none. Its competing phases and elements may have used one too. Put on one zero, their energies agreed within 0.13 meV per atom in nine of ten, but about one magnetic run in fifty ended in another state."}, "notes": ["The moments are spins alone, and a site's is that within a sphere whose radius is about 0.4 of its atom's shortest bond.", "In our tests on five chlorides and bromides, the gap in r²SCAN with a U was up to 1.5 eV too narrow. We have tested no fluoride, whose gap may be several eV too narrow."], "caution": "Some of these results are doubtful; see the notes after them.", "values": {"magnetic_order": "antiferromagnetic", "kind_of_order_is_decided_in_this_method": true, "net_moment_μB_per_formula_unit": 0.0, "site_moments_μB": {"Mn": [4.24, -4.24]}, "list_of_orders": [{"order": "the ground state's order (spins opposed in all of the Mn–Mn pairs at 4.16 Å and all at 4.22 Å)", "energy_meV_per_magnetic_atom": -30}, {"order": "spins opposed in half of the Mn–Mn pairs at 4.16 Å and all at 4.22 Å", "energy_meV_per_magnetic_atom": -21}, {"order": "spins opposed in all of the Mn–Mn pairs at 4.16 Å and none at 4.22 Å", "energy_meV_per_magnetic_atom": -21}, {"order": "spins opposed in half of the Mn–Mn pairs at 4.16 Å and half at 4.22 Å", "energy_meV_per_magnetic_atom": -15.8}, {"order": "parallel spins", "energy_meV_per_magnetic_atom": 0}]}, "structure": {"cell": {"a": 5.89, "c": 8.446}, "sites": [["K", "4b", 0, 0.5, 0.25], ["Mn", "4c", 0, 0, 0], ["F", "4a", 0, 0, 0.25], ["F", "8h", 0.2126, 0.7126, 0]], "relaxed_in": "r²SCAN+U (U = 1.7 eV on Mn)", "starting_structure": "a calculated one from the Materials Project"}, "measured": ["The measured magnetic order is antiferromagnetic, in a G-type pattern, at 85 K, by neutron diffraction, on a powder (Knight et al., Journal of Alloys and Compounds, 2020).", "A real order can be non-collinear, or repeat over a longer distance than any of the few arrangements that are calculated."], "ground_state": {"method": "r²SCAN+U", "program": "dft", "energy_above_hull_meV_per_atom": 0}, "notes_on_the_results": {"notes": ["By their coarse meshes of k-points, the list's energies can be several meV off.", "Spins are opposed in all of the Mn–Mn pairs at 4.16 Å and in all at 4.22 Å. The spins form alternating (101) layers, 2.4 Å apart. The pairs that F bridges at over 140° are Mn–F–Mn at 4.16 Å (163°) and 4.22 Å (180°), all opposed.", "This is the lowest state found from seven collinear starts. The list's distances and energies, per Mn, are from rougher runs with fewer k-points, on the structure relaxed from parallel spins. With the full k-points, and relaxed only where that promised a gain, this state lies 30 meV per Mn below parallel spins. Relaxing this order promised next to no gain, so its structure is the one to which the parallel start relaxed. The list leaves out further states, from −11.2 up."]}}